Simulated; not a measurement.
{"formula": "Ga2GeO4", "space_group": "Ama2", "property": "spin–orbit splittings at the band edges", "method": {"name": "r²SCAN with spin–orbit coupling", "program": "dft", "known_error": "In our tests on 11 semiconductors with no atom heavier than tellurium, r²SCAN's split-off energies were typically 5% under the measured ones (in Carrier and Wei, arXiv:cond-mat/0403409), while its gaps are usually too narrow, and its spin splittings have had only one test against measurement (Sakano et al., arXiv:1205.3005)."}, "notes": ["The bands, and so the gap, were made self-consistent with spin–orbit coupling, with no atom moved.", "Coordinates of k are in the reciprocal axes of the conventional cell.", "The remaining notes are on the crystal's structure and ground state.", "The gap in r²SCAN is typically 20 to 30% too narrow, by our tests."], "values": {"r²SCAN_gap_without_the_coupling_eV": 3.86, "r²SCAN_gap_with_the_coupling_eV": 3.85, "valence_top_at": "near k = (0.01, 0.5, 0.5)", "conduction_bottom_at": "near k = (0, 0.58, 0)", "valence_spin_splitting_meV": 0, "valence_spin_splitting_coefficient_α_eV_Å": "under 0.05", "conduction_spin_splitting_meV": 24}, "structure": {"cell": {"a": 8.285, "b": 9.777, "c": 5.077}, "sites": [["Ga", "8c", 0.0505, 0.1667, 0], ["Ge", "4b", 0.25, 0.0805, 0.4878], ["O", "4a", 0, 0, 0.1151], ["O", "4b", 0.25, 0.1902, 0.1767], ["O", "8c", 0.0785, 0.197, 0.6438]], "relaxed_in": "r²SCAN", "starting_structure": "a guess, made by putting other elements into another crystal's structure, and relaxing or resizing it with learned potentials"}, "ground_state": {"method": "r²SCAN", "program": "dft", "energy_above_hull_meV_per_atom": 124, "magnetic_order": "none"}, "notes_on_the_results": {"notes": ["Without the coupling, neither edge is a threefold level that lies clear of the other bands, so no split-off energy is given.", "Spins at the valence edge: the band's two branches lie within 1 meV of each other. Near the zone-boundary point k = (0, 0.5, 0.5) they have no splitting that is linear in k, or one with a coefficient under 0.05 eV Å.", "Spins at the conduction edge: the band's two branches lie 24 meV apart, with their spins along [1 0 0]. The edge is a valley away from the k-points at which time reversal makes them meet, so it has no linear coefficient."]}, "run_times": {"this_property": ["r²SCAN+SOC single point with band energies (14 atoms, 48 k-points, with a search for the band edges over many further k-points): 2.8 min on 16 vCPUs (AMD EPYC)."]}}